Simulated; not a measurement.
{"material": "La₀.₅Bi₀.₅AlO₃/La₀.₅Y₀.₅AlO₃ on La₀.₅Y₀.₅AlO₃(001)", "family": "junctions of perovskite oxides", "design": {"substrate": "La0.5Y0.5AlO3", "face": "001", "first": "La0.5Bi0.5AlO3", "second": "La0.5Y0.5AlO3"}, "junction": "La₀.₅Bi₀.₅AlO₃/La₀.₅Y₀.₅AlO₃ on La₀.₅Y₀.₅AlO₃(001)", "structure": "perovskite", "substrate": "La₀.₅Y₀.₅AlO₃", "face": "(001)", "method": {"program": "dft", "version": "0.2.0 for most permittivities and relaxations of superlattices", "settings": "PAW at 520 eV. Each layer is relaxed in r²SCAN as a strained bulk crystal. Its band edges are those of a dielectric-dependent hybrid, which is PBE0 with its share of exact exchange set once to the inverse of the layer's electronic permittivity in r²SCAN. r²SCAN adds the shifts from a finer k-mesh and from spin–orbit coupling. The potentials at the atoms of an r²SCAN superlattice line up the two layers, whose middles are held while the interfaces relax, and the barriers are the mean of its two interfaces'."}, "check_against_measurements": {"summary": "The barrier for holes was compared with five measured junctions (Schafranek et al., 2011; Treske et al., 2015; Baniecki et al., 2017; Kim et al., 2019; Hoffmann et al., 2026), which are too few for a verdict. Two of the five are photoemission values that their authors think 0.3 and 0.4 eV too small, and two more junctions were left out since laboratories disagree. Its mean error was 0.58 eV in a value, more than the measured values' mean size of 0.34 eV, and 0.43 eV in a change between two junctions, which beats predicting no change (0.73 eV) only through one of the five. Two barriers calculated as 1.1 eV were measured as 0.16 and 0.30 eV, and one calculated as −0.54 eV as 0.15 eV. HSE06, which hadn't been chosen beforehand, did better on the same five, with 0.37 eV in a value and 0.16 eV in a change. The barrier for electrons did worse than predicting no change, with a mean error of 1.2 eV on six junctions, whose values were derived from valence offsets and gaps, or from tunnelling fits that their authors call underestimates (Kim et al., 2017 and 2019; Cho et al., 2021). Alloys and the gaps are unchecked.", "properties": {"barrier for holes": {"bar": "missed, with too few cases, an error in a change of 0.43 eV, against a bar of 0.35 and 0.73 for predicting no change, and an error in a value of 0.58 eV, against a bar of 0.17", "least_change_taken_as_resolved": "0.75 eV"}}, "failed": {"barrier for electrons": "an error in a change of 0.83 eV, against a bar of 0.13 and 0.27 for predicting no change"}}, "warnings": "An alloy is one small ordered cell, the interfaces are undoped, and the atoms don't vibrate. Whether a layer could be grown, or would relax its strain, separate or take another structure, is untested. Each bulk layer keeps a centre of inversion, so a ferroelectric is calculated unpolarised. The superlattice's free planes can polarise. In five junctions with a titanate, barring their moves in the plane changed the r²SCAN line-up by up to 0.05 eV. Relaxed in the DFT code's r²SCAN, eleven alloys' lattice constants lay from 0.1% below to 0.8% above the interpolated ones, so an alloy's strains can be out by that much. Two B cations in equal amounts are in rock-salt order, whose gap may be far from a random alloy's. The layers share an AO plane at one interface and a BO₂ plane at the other, and the barriers are the mean of the two. Those planes leave no charge even where the cations' valences differ, so any electron gas is left out.", "definitions": "The barrier for electrons is the second layer's conduction edge less the first's, and that for holes is the first's valence edge less the second's. Of the four methods, the last is the result, and the only one that the check against measurements speaks of. The substrate only sets the lattice in the plane. Strain is positive under tension, against a lattice that in an alloy is interpolated linearly between calculated ones.", "barriers_from_the_first_layer_into_the_second_eV": {"r²SCAN": {"electrons": 1.264, "holes": 0.138}, "HSE06": {"electrons": 1.385, "holes": 0.4}, "dielectric-dependent hybrid": {"electrons": 1.534, "holes": 0.664}, "that hybrid with spin–orbit coupling": {"electrons": 2.457, "holes": 0.653}}, "calculated_alignment": "straddling (type I)", "layers": [{"material": "La₀.₅Bi₀.₅AlO₃", "is_an_ordered_model_of_an_alloy": true, "strains_along_the_cell_vectors_in_the_plane_percent": [-1.01, -1.01], "principal_strains_in_the_plane_percent": [-1.01, -1.01], "strain_along_the_growth_percent": 1.14, "mean_bonds_A": {"Al–O": 1.904}, "mean_B_O_B_angles_degrees": {"in the plane": 163.1, "across the plane": 170.6}, "electronic_permittivity_r2scan": 5.24, "share_of_exact_exchange": 0.191, "orbitals_of_the_edges_r2scan": {"valence": {"O 2s": 0.006, "O 2p": 0.837, "Al 3p": 0.007, "Bi 6s": 0.135, "Bi 6p": 0.006}, "conduction": {"O 2s": 0.069, "O 2p": 0.093, "Al 3s": 0.006, "La 5p": 0.007, "La 5d": 0.036, "La 4f": 0.067, "Bi 6p": 0.718}}, "gap_eV": {"r²SCAN": 3.593, "HSE06": 4.237, "dielectric-dependent hybrid": 4.504, "that hybrid with spin–orbit coupling": 3.582}, "structure_before_relaxing_A": {"symbols": ["O", "O", "O", "O", "O", "O", "O", "O", "O", "O", "O", "O", "Al", "Al", "Al", "Al", "La", "Bi", "La", "Bi"], "cell": [[5.302, 0.0, 0.0], [0.0, 5.302, 0.0], [0.0, 0.0, 7.621196]], "positions": [[1.19295, 1.45805, -0.190518], [3.84395, 1.19295, 0.190518], [1.45805, 4.10905, -0.190518], [4.10905, 3.84395, 0.190518], [0.265117, 0.0, 1.905299], [2.385883, 2.651, 1.905299], [1.45805, 1.19295, 4.001116], [4.10905, 1.45805, 3.62008], [1.19295, 3.84395, 4.001116], [3.84395, 4.10905, 3.62008], [-0.265117, 0.0, 5.715897], [2.916117, 2.651, 5.715897], [0.0, 0.0, 0.0], [2.651, 2.651, 0.0], [0.0, 0.0, 3.810598], [2.651, 2.651, 3.810598], [2.651, 0.0, 1.905299], [0.0, 2.651, 1.905299], [2.651, 0.0, 5.715897], [0.0, 2.651, 5.715897]]}, "structure_after_relaxing_A": {"symbols": ["O", "O", "O", "O", "O", "O", "O", "O", "O", "O", "O", "O", "Al", "Al", "Al", "Al", "La", "Bi", "La", "Bi"], "cell": [[5.302, 0.0, 0.0], [0.0, 5.302, 0.0], [0.0, -0.042967, 7.661092]], "positions": [[1.138418, 1.472438, 7.574105], [3.78535, 1.13868, 0.076991], [1.51665, 4.120353, 7.584101], [4.163582, 3.786594, 0.086987], [0.119668, -0.010742, 1.915273], [2.456345, 2.640258, 1.915273], [1.51665, 1.117196, 3.907537], [4.163582, 1.493922, 3.743559], [1.138418, 3.765111, 3.917533], [3.78535, 4.141837, 3.753555], [5.182332, -0.032225, 5.745819], [2.845655, 2.618775, 5.745819], [0.0, -0.0, -0.0], [2.651, 2.651, -0.0], [0.0, -0.021484, 3.830546], [2.651, 2.629516, 3.830546], [2.671569, -0.010742, 1.915273], [0.107368, 2.640258, 1.915273], [2.630431, -0.032225, 5.745819], [-0.107368, 2.618775, 5.745819]]}}, {"material": "La₀.₅Y₀.₅AlO₃", "is_an_ordered_model_of_an_alloy": true, "strains_along_the_cell_vectors_in_the_plane_percent": [0.0, 0.0], "principal_strains_in_the_plane_percent": [0.0, 0.0], "strain_along_the_growth_percent": 0.08, "mean_bonds_A": {"Al–O": 1.905}, "mean_B_O_B_angles_degrees": {"in the plane": 160.8, "across the plane": 158.5}, "electronic_permittivity_r2scan": 4.13, "share_of_exact_exchange": 0.242, "orbitals_of_the_edges_r2scan": {"valence": {"O 2p": 0.945, "La 5p": 0.028, "La 4f": 0.005, "Y 4d": 0.012}, "conduction": {"O 2s": 0.048, "O 2p": 0.077, "La 5d": 0.423, "La 4f": 0.057, "Y 4d": 0.392}}, "gap_eV": {"r²SCAN": 4.995, "HSE06": 6.022, "dielectric-dependent hybrid": 6.703, "that hybrid with spin–orbit coupling": 6.691}, "structure_before_relaxing_A": {"symbols": ["O", "O", "O", "O", "O", "O", "O", "O", "O", "O", "O", "O", "Al", "Al", "Al", "Al", "La", "Y", "La", "Y"], "cell": [[5.302, 0.0, 0.0], [0.0, 5.302, 0.0], [0.0, 0.0, 7.497]], "positions": [[1.19295, 1.45805, -0.187454], [3.84395, 1.19295, 0.187454], [1.45805, 4.10905, -0.187454], [4.10905, 3.84395, 0.187454], [0.265059, 0.0, 1.87425], [2.385941, 2.651, 1.87425], [1.19295, 1.45805, 3.935954], [3.84395, 1.19295, 3.561046], [1.45805, 4.10905, 3.935954], [4.10905, 3.84395, 3.561046], [-0.265059, 0.0, 5.62275], [2.916059, 2.651, 5.62275], [0.0, 0.0, 0.0], [2.651, 2.651, 0.0], [0.0, 0.0, 3.7485], [2.651, 2.651, 3.7485], [2.651, 0.0, 1.87425], [0.0, 2.651, 1.87425], [2.651, 0.0, 5.62275], [0.0, 2.651, 5.62275]]}, "structure_after_relaxing_A": {"symbols": ["O", "O", "O", "O", "O", "O", "O", "O", "O", "O", "O", "O", "Al", "Al", "Al", "Al", "La", "Y", "La", "Y"], "cell": [[5.302, 0.0, 0.0], [0.0, 5.302, 0.0], [0.0, 0.0, 7.503369]], "positions": [[1.164186, 1.490132, 7.201648], [3.865898, 1.214507, 0.202089], [1.436102, 4.087493, 7.30128], [4.137814, 3.811868, 0.301722], [0.283497, 0.152096, 1.875842], [2.261526, 2.61006, 1.875842], [1.164186, 1.490132, 4.053406], [3.865898, 1.214507, 3.549595], [1.436102, 4.087493, 3.953774], [4.137814, 3.811868, 3.449963], [5.018503, -0.152096, 5.627527], [3.040474, 2.69194, 5.627527], [-0.0, 0.0, 0.0], [2.651, 2.651, 0.0], [-0.0, 0.0, 3.751685], [2.651, 2.651, 3.751685], [2.679146, -0.099111, 1.875842], [-0.026327, 2.490612, 1.875842], [2.622854, 0.099111, 5.627527], [0.026327, 2.811388, 5.627527]]}}], "superlattice": {"thicknesses_A": {"La₀.₅Bi₀.₅AlO₃": 21.1, "La₀.₅Y₀.₅AlO₃": 24.4}, "atoms_held": [1, 3, 6, 8, 11, 14, 17, 20, 23, 26, 29, 31, 34, 36, 39, 42, 45, 48, 51, 53, 56, 59, 63, 66, 70, 73, 76, 79, 82, 85, 89, 92, 95, 98, 102, 105, 108, 111, 115, 118], "structure_before_relaxing_A": {"symbols": ["O", "O", "O", "O", "O", "O", "O", "O", "O", "O", "O", "O", "O", "O", "O", "O", "O", "O", "O", "O", "O", "O", "O", "O", "O", "O", "O", "O", "O", "O", "O", "O", "O", "Al", "Al", "Al", "Al", "Al", "Al", "Al", "Al", "Al", "Al", "Al", "La", "La", "La", "Bi", "Bi", "Bi", "La", "La", "Bi", "Bi", "Bi", "O", "O", "O", "O", "O", "O", "O", "O", "O", "O", "O", "O", "O", "O", "O", "O", "O", "O", "O", "O", "O", "O", "O", "O", "O", "O", "O", "O", "O", "O", "O", "O", "O", "O", "O", "O", "O", "O", "O", "Al", "Al", "Al", "Al", "Al", "Al", "Al", "Al", "Al", "Al", "Al", "Al", "Al", "La", "La", "La", "Y", "Y", "Y", "La", "La", "La", "La", "Y", "Y", "Y"], "cell": [[5.302, 0.0, 0.0], [0.0, 5.302, 0.0], [0.0, -0.118159, 45.453952]], "positions": [[1.138418, 1.397246, 45.366965], [1.138418, 1.472438, 7.574105], [1.138418, 1.429471, 15.235197], [3.78535, 1.095713, 7.738083], [3.78535, 1.052746, 15.399175], [1.51665, 4.045161, 45.376961], [1.51665, 4.120353, 7.584101], [1.51665, 4.077386, 15.245193], [4.163582, 3.743627, 7.748079], [4.163582, 3.70066, 15.409171], [0.119668, 5.291258, 1.915273], [0.119668, 5.248291, 9.576365], [0.119668, 5.205324, 17.237457], [2.456345, 2.640258, 1.915273], [2.456345, 2.597291, 9.576365], [2.456345, 2.554324, 17.237457], [1.51665, 1.117196, 3.907537], [1.51665, 1.074229, 11.568629], [1.51665, 1.031262, 19.229721], [4.163582, 1.493922, 3.743559], [4.163582, 1.450955, 11.404651], [4.163582, 1.407988, 19.065743], [1.138418, 3.765111, 3.917533], [1.138418, 3.722144, 11.578625], [1.138418, 3.679177, 19.239717], [3.78535, 4.141837, 3.753555], [3.78535, 4.09887, 11.414647], [3.78535, 4.055903, 19.075739], [5.182332, 5.269775, 5.745819], [5.182332, 5.226808, 13.406911], [2.845655, 2.618775, 5.745819], [2.845655, 2.575808, 13.406911], [2.845655, 2.532841, 21.068003], [-0.0, 0.0, 0.0], [-0.0, 5.259033, 7.661092], [-0.0, 5.216066, 15.322184], [2.651, 2.608033, 7.661092], [2.651, 2.565066, 15.322184], [-0.0, 5.280516, 3.830546], [-0.0, 5.237549, 11.491638], [-0.0, 5.194582, 19.15273], [2.651, 2.629516, 3.830546], [2.651, 2.586549, 11.491638], [2.651, 2.543582, 19.15273], [2.671569, 5.291258, 1.915273], [2.671569, 5.248291, 9.576365], [2.671569, 5.205324, 17.237457], [0.107368, 2.640258, 1.915273], [0.107368, 2.597291, 9.576365], [0.107368, 2.554324, 17.237457], [2.630431, 5.269775, 5.745819], [2.630431, 5.226808, 13.406911], [5.194632, 2.618775, 5.745819], [5.194632, 2.575808, 13.406911], [5.194632, 2.532841, 21.068003], [1.164186, 1.371973, 22.642124], [1.164186, 1.371973, 30.145493], [1.164186, 1.371973, 37.648862], [3.865898, 1.096348, 23.145934], [3.865898, 1.096348, 30.649303], [3.865898, 1.096348, 38.152672], [3.865898, 1.214507, 0.202089], [1.436102, 3.969334, 22.741756], [1.436102, 3.969334, 30.245125], [1.436102, 3.969334, 37.748494], [4.137814, 3.693709, 23.245567], [4.137814, 3.693709, 30.748936], [4.137814, 3.693709, 38.252305], [4.137814, 3.811868, 0.301722], [0.283497, 0.033937, 24.819687], [0.283497, 0.033937, 32.323056], [0.283497, 0.033937, 39.826425], [2.261526, 2.491901, 24.819687], [2.261526, 2.491901, 32.323056], [2.261526, 2.491901, 39.826425], [1.164186, 1.371973, 26.997251], [1.164186, 1.371973, 34.50062], [1.164186, 1.371973, 42.003989], [3.865898, 1.096348, 26.49344], [3.865898, 1.096348, 33.996809], [3.865898, 1.096348, 41.500178], [1.436102, 3.969334, 26.897619], [1.436102, 3.969334, 34.400988], [1.436102, 3.969334, 41.904357], [4.137814, 3.693709, 26.393808], [4.137814, 3.693709, 33.897177], [4.137814, 3.693709, 41.400546], [5.018503, 5.031745, 21.068003], [5.018503, 5.031745, 28.571372], [5.018503, 5.031745, 36.074741], [5.018503, 5.031745, 43.57811], [3.040474, 2.573781, 28.571372], [3.040474, 2.573781, 36.074741], [3.040474, 2.573781, 43.57811], [0.0, 5.183841, 22.943845], [0.0, 5.183841, 30.447214], [0.0, 5.183841, 37.950583], [2.651, 2.532841, 22.943845], [2.651, 2.532841, 30.447214], [2.651, 2.532841, 37.950583], [2.651, 2.651, -0.0], [0.0, 5.183841, 26.69553], [0.0, 5.183841, 34.198899], [0.0, 5.183841, 41.702268], [2.651, 2.532841, 26.69553], [2.651, 2.532841, 34.198899], [2.651, 2.532841, 41.702268], [2.679146, 5.08473, 24.819687], [2.679146, 5.08473, 32.323056], [2.679146, 5.08473, 39.826425], [5.275673, 2.372453, 24.819687], [5.275673, 2.372453, 32.323056], [5.275673, 2.372453, 39.826425], [2.622854, -0.019048, 21.068003], [2.622854, -0.019048, 28.571372], [2.622854, -0.019048, 36.074741], [2.622854, -0.019048, 43.57811], [0.026327, 2.693229, 28.571372], [0.026327, 2.693229, 36.074741], [0.026327, 2.693229, 43.57811]]}, "structure_after_relaxing_A": {"symbols": ["O", "O", "O", "O", "O", "O", "O", "O", "O", "O", "O", "O", "O", "O", "O", "O", "O", "O", "O", "O", "O", "O", "O", "O", "O", "O", "O", "O", "O", "O", "O", "O", "O", "Al", "Al", "Al", "Al", "Al", "Al", "Al", "Al", "Al", "Al", "Al", "La", "La", "La", "Bi", "Bi", "Bi", "La", "La", "Bi", "Bi", "Bi", "O", "O", "O", "O", "O", "O", "O", "O", "O", "O", "O", "O", "O", "O", "O", "O", "O", "O", "O", "O", "O", "O", "O", "O", "O", "O", "O", "O", "O", "O", "O", "O", "O", "O", "O", "O", "O", "O", "O", "Al", "Al", "Al", "Al", "Al", "Al", "Al", "Al", "Al", "Al", "Al", "Al", "Al", "La", "La", "La", "Y", "Y", "Y", "La", "La", "La", "La", "Y", "Y", "Y"], "cell": [[5.302, 0.0, 0.0], [0.0, 5.302, 0.0], [0.0, -0.118159, 45.453952]], "positions": [[1.132366, 1.401277, 45.192896], [1.138418, 1.472438, 7.574105], [1.133665, 1.437692, 15.201982], [3.78535, 1.095713, 7.738083], [3.791476, 1.066059, 15.394705], [1.455141, 4.004033, 45.317473], [1.51665, 4.120353, 7.584101], [1.5121, 4.083212, 15.248542], [4.163582, 3.743627, 7.748079], [4.147835, 3.721294, 15.427342], [0.186415, 5.435453, 1.899422], [0.119668, 5.248291, 9.576365], [0.145494, 5.344394, 17.225474], [2.399842, 2.581002, 1.901869], [2.456345, 2.597291, 9.576365], [2.439167, 2.50543, 17.23279], [1.490201, 1.134257, 3.966026], [1.51665, 1.074229, 11.568629], [1.479651, 1.071974, 19.277412], [4.124226, 1.452248, 3.734949], [4.163582, 1.450955, 11.404651], [4.13164, 1.37446, 19.063905], [1.165021, 3.797748, 3.901552], [1.138418, 3.722144, 11.578625], [1.180102, 3.727445, 19.234907], [3.817966, 4.107636, 3.699429], [3.78535, 4.09887, 11.414647], [3.816388, 4.036986, 18.998447], [5.164526, 5.142489, 5.746634], [5.182332, 5.226808, 13.406911], [2.854737, 2.659275, 5.740657], [2.845655, 2.575808, 13.406911], [2.902185, 2.596846, 21.062032], [-0.023724, 0.003535, -0.007883], [0.0, 5.259033, 7.661092], [-0.000513, 5.205733, 15.309978], [2.651, 2.608033, 7.661092], [2.646421, 2.569456, 15.321703], [0.008109, 5.284865, 3.82165], [0.0, 5.237549, 11.491638], [-0.006757, 5.194839, 19.146083], [2.632662, 2.621856, 3.821052], [2.651, 2.586549, 11.491638], [2.667369, 2.555497, 19.148405], [2.667922, 5.259339, 1.923248], [2.671569, 5.248291, 9.576365], [2.67285, 5.185724, 17.230517], [0.050125, 2.521309, 1.905988], [0.107368, 2.597291, 9.576365], [0.0926, 2.411262, 17.227205], [2.630456, 5.296396, 5.743351], [2.630431, 5.226808, 13.406911], [5.201, 2.759979, 5.746869], [5.194632, 2.575808, 13.406911], [5.254148, 2.662276, 21.058947], [1.180766, 1.348451, 22.746815], [1.164186, 1.371973, 30.145493], [1.162966, 1.37347, 37.646557], [3.849636, 1.06117, 23.096685], [3.865898, 1.096348, 30.649303], [3.863867, 1.096853, 38.148543], [3.810666, 1.176138, 0.138654], [1.484855, 3.998893, 22.819828], [1.436102, 3.969334, 30.245125], [1.435717, 3.970988, 37.750662], [4.165596, 3.663647, 23.220962], [4.137814, 3.693709, 30.748936], [4.137107, 3.69487, 38.252806], [4.125143, 3.827246, 0.212166], [0.255071, 0.029097, 24.841118], [0.283497, 0.033937, 32.323056], [0.276544, 0.04093, 39.82357], [2.29863, 2.482901, 24.841523], [2.261526, 2.491901, 32.323056], [2.263462, 2.488638, 39.822656], [1.163259, 1.374577, 26.997006], [1.164186, 1.371973, 34.50062], [1.151089, 1.381785, 41.997343], [3.866275, 1.089689, 26.519077], [3.865898, 1.096348, 33.996809], [3.855283, 1.093137, 41.51152], [1.443251, 3.969952, 26.894589], [1.436102, 3.969334, 34.400988], [1.436819, 3.977706, 41.8842], [4.147982, 3.685112, 26.409419], [4.137814, 3.693709, 33.897177], [4.139195, 3.689463, 41.407113], [5.111638, 5.043706, 21.064553], [5.023322, 5.027661, 28.577433], [5.018503, 5.031745, 36.074741], [5.046918, 5.033242, 43.568152], [3.038252, 2.575748, 28.578554], [3.040474, 2.573781, 36.074741], [3.001831, 2.580683, 43.567644], [0.02249, 5.177985, 22.967214], [0.0, 5.183841, 30.447214], [-0.001639, 5.186001, 37.949091], [2.635153, 2.513949, 22.967648], [2.651, 2.532841, 30.447214], [2.650913, 2.533139, 37.949014], [2.666656, 2.666929, -0.00894], [-0.001348, 5.178806, 26.708064], [0.0, 5.183841, 34.198899], [0.000241, 5.189009, 41.697115], [2.662787, 2.531165, 26.708472], [2.651, 2.532841, 34.198899], [2.638199, 2.533957, 41.696708], [2.683952, 5.083576, 24.823215], [2.679146, 5.08473, 32.323056], [2.678011, 5.085956, 39.826311], [5.302, 2.362208, 24.840155], [5.275673, 2.372453, 32.323056], [5.27617, 2.375284, 39.826615], [2.635126, -0.077331, 21.04177], [2.623574, -0.020204, 28.57512], [2.622854, -0.019048, 36.074741], [2.615956, -0.017564, 43.585996], [0.025144, 2.691717, 28.575099], [0.026327, 2.693229, 36.074741], [-0.000494, 2.703823, 43.569258]]}}, "run_times": ["r²SCAN relaxation of a strained layer in the DFT code, 4 runs (20 atoms): 33 to 59 s each on 16 vCPUs (Intel Xeon).", "r²SCAN bands and permittivity of a strained layer in the DFT code, 2 runs (20 atoms): 68 to 83 s each on 16 vCPUs (Intel Xeon).", "r²SCAN, HSE06, dielectric-dependent hybrid and spin–orbit levels of a strained layer in the DFT code, 2 runs (20 atoms): 116 to 141 s each on 16 vCPUs (Intel Xeon).", "r²SCAN relaxation of the superlattice (120 atoms): 205 s on 16 vCPUs (Intel Xeon)."]}